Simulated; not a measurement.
{"formula": "CeOs2Si2", "space_group": "I4/mmm", "property": "relaxed structure and formation energy", "method": {"name": "r²SCAN", "program": "our DFT code", "known_error": "On alloys and other crystals with few anions or none in our tests, it missed measured formation enthalpies by 0.05 eV per atom and volumes by 1.5% on average."}, "notes": ["A learned potential took the relaxation's first steps, and DFT finished it. No distortion of lower symmetry was looked for, except any that an order of spins or orbitals brings, so the crystal may be unstable against one.", "The values with spin–orbit coupling rest on a further run, with no atom moved and the spins started along c. All the others leave it out. In our tests on six compounds, our DFT code and VASP differed by 0.01 eV per atom on average in the coupling's effect on the formation energy.", "The hull is built from a list of measured and predicted phases of these elements, in the same method. Most of those were relaxed by a learned potential and then loosely by DFT, which in a few left the potential's cell as it was.", "In our tests the cohesive energies of 22 transition metals missed by 0.4 eV per atom on average, and a compound carries its elements' errors in proportion.", "The states at the Fermi level are averaged over about 0.1 eV.", "The formation energy is relative to fcc Ce, hcp Os and diamond Si.", "Our list of phases has no other structure of this formula, so none was compared.", "r²SCAN leaves the 4f electron of trivalent Ce at the Fermi level, which can make an insulator a metal. A partly filled 4f shell has several states in r²SCAN, and a calculation can end in one that is up to 0.1 eV per atom above the lowest.", "r²SCAN can give a metal moments that are too large, or that the real one lacks, and can choose the wrong order.", "The moment on Ce is the spin alone, without the orbital moment, which opposes the spin and is usually larger."], "values": {"formation_energy_eV_per_atom": -0.775, "energy_above_hull_meV_per_atom": 0, "cohesive_energy_eV_per_atom": 6.69, "band_gap_eV": 0.0, "states_at_fermi_level_per_eV_per_atom": 0.82, "unenhanced_sommerfeld_coefficient_mJ_per_K2_per_mol_of_atoms": 1.94, "density_g_per_cm3": 11.11, "volume_Å3_per_atom": 17.24, "magnetic_order": "ferromagnetic", "kind_of_order_is_decided_in_this_method": true, "net_moment_μB_per_formula_unit": 0.99, "formation_energy_with_spin_orbit_eV_per_atom": -0.763, "band_gap_with_spin_orbit_eV": 0.0, "states_at_fermi_level_with_spin_orbit_per_eV_per_atom": 0.86, "dimensions_of_bonding": 3, "is_polar": false, "nearest_neighbours_Å": {"Os–Si": 2.39, "Ce–Os": 3.22}, "neighbours": {"Ce": "8 Os at 3.22 Å and 8 Si at 3.24 Å [2 more Si at 3.58 Å]", "Os": "4 Si at 2.39 Å, 4 Os at 2.97 Å and 4 Ce at 3.22 Å", "Si": "4 Os at 2.39 Å, 1 Si at 2.60 Å and 4 Ce at 3.24 Å [1 more Ce at 3.58 Å]"}, "lowest_mixture_of_other_formulas": [{"formula": "Ce2Os3Si5", "space_group": "C2/c", "share_of_atoms": 0.5, "formation_energy_eV_per_atom": -0.761, "structure_is_by_analogy": true}, {"formula": "CeOs4Si2", "space_group": "Cmmm", "share_of_atoms": 0.35, "formation_energy_eV_per_atom": -0.513, "structure_is_by_analogy": true}, {"formula": "CeOsSi", "space_group": "Pnma", "share_of_atoms": 0.15, "formation_energy_eV_per_atom": -0.723, "structure_is_from": "Alexandria"}], "energy_above_that_mixture_meV_per_atom": -107}, "structure": {"cell": {"a": 4.204, "c": 9.755}, "sites": [["Ce", "2a", 0, 0, 0], ["Os", "4d", 0, 0.5, 0.25], ["Si", "4e", 0, 0, 0.367]], "relaxed_in": "r²SCAN", "before_relaxation": {"source": "a calculated one from the Materials Project", "space_group": "I4/mmm", "cell": {"a": 4.209, "c": 9.739}, "sites": [["Ce", "2a", 0, 0, 0], ["Os", "4d", 0, 0.5, 0.25], ["Si", "4e", 0, 0, 0.3672]]}}, "notes_on_the_results": {"notes": ["The CeOsSi in the mixture lies 19 meV per atom below a measured form, which is in space group P4/nmm (COD 1536483).", "The relaxed crystal is itself among the listed phases, one from the Materials Project, and the Materials Project or the COD lists a sample in its space group."]}, "run_times": {"relaxation_and_ground_state": ["Our DFT code, r²SCAN single point, 7 runs: from 11 s (5 atoms, 512 k-points, light settings) to 71 s (5 atoms, 1,152 k-points, spin-polarised) on 4 vCPUs (AMD EPYC), summing to 5.0 min.", "Our DFT code, r²SCAN single point, 3 runs (spin-polarised): from 29 s (10 atoms, 256 k-points, light settings) to 49 s (20 atoms, 128 k-points, light settings) on 16 vCPUs (AMD EPYC), summing to 1.8 min.", "Our DFT code, r²SCAN relaxation (5 atoms, 512 k-points, spin-polarised, 7 steps): 62 s on 4 vCPUs (AMD EPYC).", "Our DFT code, r²SCAN single point with band energies (5 atoms, 1,152 k-points, bands at 284 k-points, spin-polarised): 34 s on 16 vCPUs (AMD EPYC).", "Our DFT code, r²SCAN single point with density of states (5 atoms, 243 k-points, 1,944-point k-mesh for the density of states, spin-polarised): 32 s on 4 vCPUs (AMD EPYC).", "Our DFT code, r²SCAN+SOC single point with density of states (5 atoms, 243 k-points, 1,944-point k-mesh for the density of states): 39 s on 16 vCPUs (AMD EPYC).", "Together these used 75 vCPU-minutes."]}}